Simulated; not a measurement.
{"formula": "La3IrGe3", "space_group": "C2/m", "property": "Mössbauer parameters", "of": {"nucleus": "193Ir"}, "method": {"name": "r²SCAN", "program": "dft", "known_error": "These runs use the DFT code's usual PAW data, as the ground state did."}, "notes": ["The hyperfine field rests on the calculated magnetic order, leaves out its orbital and dipolar parts, which can be as large, and isn't given as a value. It has hardly been tested at this nucleus, and may be several times off.", "Spin–orbit coupling is left out, which can move the gradients at and beside Ir. In our tests it moved some heavy elements' by next to nothing, and Bi's in Bi₂Se₃ by over half.", "The gradients are those of the magnetic state, whose order, uneven filling of the orbitals or slight distortion can give a site a gradient or an asymmetry that the structure's symmetry forbids.", "The remaining notes are on the crystal's structure and ground state.", "r²SCAN can give a metal moments that are too large, or that the real one lacks, and can choose the wrong order."], "caution": "The crystal's structure or ground state is in some doubt; see the notes after the results.", "values": {"sites": {"Ir": {"isomer_shift_mm_per_s": 0.45, "quadrupole_splitting_mm_per_s": 2.32, "Vzz_1e21_V_per_m2": 15.0, "asymmetry": 0.13, "Vzz_axis": "towards a neighbouring Ge", "contact_hyperfine_field_T": null}}}, "structure": {"cell": {"a": 11.35, "b": 4.436, "c": 14.606, "beta": 109.5}, "sites": [["La", "4i", 0.0297, 0, 0.3862], ["La", "4i", 0.1077, 0, 0.9224], ["La", "4i", 0.2447, 0, 0.2343], ["Ir", "4i", 0.2538, 0, 0.6156], ["Ge", "4i", 0.3332, 0, 0.4617], ["Ge", "4i", 0.3968, 0, 0.925], ["Ge", "4i", 0.458, 0, 0.7654]], "relaxed_in": "r²SCAN", "starting_structure": "a calculated one from the Alexandria database"}, "ground_state": {"method": "r²SCAN", "program": "dft", "energy_above_hull_meV_per_atom": 30, "magnetic_order": "ferromagnetic", "kind_of_order_is_decided_in_this_method": false}, "notes_on_the_results": {"notes": ["The parameters are for atoms at rest. Velocities are for the γ ray of 73 keV. The splitting has the sign of eQVzz, for the ground level's tabulated quadrupole moment Q of +751 mb (Stone, IAEA, INDC(NDS)-0833, 2021).", "At Ir the calculation gives a contact hyperfine field of −1.0 T, counted as positive along the crystal's net spin moment.", "By Löwdin's projections in the DFT code, Ir's d orbitals hold 8.02 electrons, and dxy + dx²−y² − (dxz + dyz)/2 − dz² is −0.03, with z along the axis of Vzz. These counts move charge from anions to cations, so they compare only between sites with like neighbours, and to about 0.03 electron. A positive imbalance makes Vzz more positive, but uneven p orbitals, which aren't counted, often outweigh it.", "The isomer shift is against Ir metal, from the density at the nucleus by a straight line that is fitted to the measured shifts of 7 sites. So few sites make the known error itself unsure, and five of them are complex ions, which we calculated in salts of our own choice.", "The remaining notes are on the crystal's structure and ground state.", "The magnetic order is undecided, since the lowest states are too close to rank with confidence."]}, "run_times": {"this_property": ["r²SCAN single point with electric field gradients (14 atoms, 576 k-points, spin-polarised): 4.3 min on 16 vCPUs (Intel Xeon).", "r²SCAN single point with electric field gradients on a coarser k-mesh as a check (14 atoms, 288 k-points, spin-polarised): 2.8 min on 16 vCPUs (Intel Xeon).", "r²SCAN single point (14 atoms, 384 k-points, spin-polarised): 2.2 min on 16 vCPUs (AMD EPYC).", "Together these used 2.5 vCPU-hours."]}}